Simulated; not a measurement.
{"formula": "La2Zn5Pb", "space_group": "Cmcm", "property": "orbital make-up of the electronic states", "method": {"name": "r²SCAN, with Löwdin's projections of the states", "program": "our DFT code", "known_error": "In our tests on 61 crystals, our DFT code and VASP agreed within 0.05 eV on a centre and 1 point on a share nine times in ten, but another choice of orbitals often changes a share by 10 to 60% of itself, and typically moves a centre by 0.1 eV, or by 0.3 for an early metal's d and 0.7 for a metal's p."}, "notes": ["Our DFT code projects the states on free atoms' orbitals, made orthogonal by Löwdin's method, and our own script averages over energy, so counts and shares are approximate.", "A shell's centre is the mean energy of the middle 80% of its filled states, over all its element's atoms, and its marks are the means around their 10% and 90% points. Its count includes its share of the bonds, so a formally empty shell has one too.", "In our tests against measurement (in arXiv:1505.05245 and arXiv:2007.11150), r²SCAN put the d states of Zn and Cd 1.6 to 3.2 eV too high.", "Energies are from the Fermi level, and states are counted down to −12 eV, or −17 for La 5d, Zn 3d, Pb 6s and Pb 6p. A shell may have gaps between its marks, so its centre is a mean and needn't be a level. Weight in a distant band can pull a mark far out, and the centre too.", "Densities of states are of both spins, and are converged to about 5%, except beside narrow peaks and in dips. Those at the Fermi level are averaged over about 0.1 eV, so beside a steep edge they take in its tail.", "The rest of the states lies in shells that aren't named, such as most elements' outer s, or in no orbital, as between the atoms. Most metals' empty p shells aren't projected on, so their neighbours' counts and shares take in part of that weight.", "The d shell of La is wide enough to take in part of the neighbours' states, so its weight in the filled states and at the Fermi level can be too high.", "The f shell of La is empty in the free atom, so its count is mixed in from other states, and its weight in the filled states and at the Fermi level depends much on the projection.", "These states are calculated without spin–orbit coupling, which would split Pb 6p."], "structure": {"cell": {"a": 4.544, "b": 16.863, "c": 9.163}, "sites": [["La", "4a", 0, 0, 0], ["La", "4c", 0, 0.207, 0.25], ["Zn", "4c", 0, 0.3935, 0.25], ["Zn", "8f", 0, 0.1849, 0.6103], ["Zn", "8f", 0, 0.3408, 0.5111], ["Pb", "4c", 0, 0.556, 0.25]], "relaxed_in": "r²SCAN", "starting_structure": "a measured one from the Crystallography Open Database"}, "values": {"filled_shells": {"La 5d": {"electrons_per_atom": 2.7, "centre_eV": -2.0, "lower_mark_eV": -6.5, "upper_mark_eV": -0.3}, "La 4f": {"electrons_per_atom": 0.2, "centre_eV": -1.26, "lower_mark_eV": -4.7, "upper_mark_eV": -0.2}, "Zn 3d": {"electrons_per_atom": 10.0, "centre_eV": -7.33, "lower_mark_eV": -7.8, "upper_mark_eV": -6.9}, "Pb 6s": {"electrons_per_atom": 1.5, "centre_eV": -8.85, "lower_mark_eV": -9.5, "upper_mark_eV": -5.2}, "Pb 6p": {"electrons_per_atom": 3.4, "centre_eV": -1.98, "lower_mark_eV": -4.7, "upper_mark_eV": -0.7}}, "states_at_the_fermi_level_per_eV_per_atom": 0.46, "mean_states_per_eV_per_atom_in_ranges_from_the_fermi_level": {"−1.5 to 0 eV": 0.57, "−0.3 to 0 eV": 0.43, "0 to 0.3 eV": 0.38, "0 to 1.5 eV": 0.38}, "shares_at_the_fermi_level_percent": {"La 5d": 50, "Pb 6p": 7, "La 4f": 5, "Zn 3d": 1, "the rest": 37}, "states_at_the_fermi_level_per_eV_per_atom_of_its_element": {"La 5d": 0.92, "La 4f": 0.092, "Zn 3d": 0.008, "Pb 6s": 0.008, "Pb 6p": 0.24}}, "ground_state": {"method": "r²SCAN", "program": "our DFT code", "energy_above_hull_meV_per_atom": 8, "magnetic_order": "none"}, "notes_on_the_results": {"notes": ["Within 1.5 eV of the Fermi level the density of states, per eV and atom and averaged over about 0.1 eV, is highest (0.77) at −0.60 eV. It stays above half of that from −1.93 to +0.13 eV, which reaches beyond those 1.5 eV. Within 1.5 eV of the Fermi level it is lowest (0.23) at +0.65 eV."]}, "run_times": {"this_property": ["Our DFT code, r²SCAN single point with density of states (16 atoms, 256 k-points, 1,575-point k-mesh for the density of states): 1.8 min on 16 vCPUs (AMD EPYC)."]}}